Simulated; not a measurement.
{"formula": "CaAu4As", "space_group": "F-43m", "property": "electric field gradients and quadrupole couplings", "method": {"name": "r²SCAN", "program": "dft", "known_error": "These runs use's own PAW data, which differ from the ground state's."}, "notes": ["The gradients are for atoms at rest. Vzz is the tensor's principal value of largest size. A coupling is the size of eQVzz/h, for the isotope's tabulated quadrupole moment Q (Stone, IAEA, INDC(NDS)-0833, 2021).", "Spin–orbit coupling is left out, which can move the gradients at and beside Au. In our tests it moved some heavy elements' by next to nothing, and Bi's in Bi₂Se₃ by over half."], "values": {"sites": {"Ca": {"Vzz_1e21_V_per_m2": 0.0}, "Au": {"Vzz_1e21_V_per_m2": -28.6, "asymmetry": 0.0, "Vzz_axis": "along ⟨111⟩", "isotope": "197Au", "quadrupole_coupling_size_MHz": 378, "highest_NQR_line_MHz": 189}, "As": {"Vzz_1e21_V_per_m2": 0.0}}}, "structure": {"cell": {"a": 7.849}, "sites": [["Ca", "4a", 0, 0, 0], ["Au", "16e", 0.6252, 0.6252, 0.6252], ["As", "4c", 0.25, 0.25, 0.25]], "relaxed_in": "r²SCAN", "starting_structure": "a guess, made by putting other elements into another crystal's structure, and relaxing or resizing it with learned potentials"}, "ground_state": {"method": "r²SCAN", "program": "dft", "energy_above_hull_meV_per_atom": 166, "magnetic_order": "none"}, "notes_on_the_results": {"notes": ["Among the atoms of Au, Vzz lies along 4 different directions.", "By Löwdin's projections in the DFT code, Au's d orbitals hold 9.73 electrons, and dxy + dx²−y² − (dxz + dyz)/2 − dz² is +0.03, with z along the axis of Vzz. These counts move charge from anions to cations, so they compare only between sites with like neighbours, and to about 0.03 electron. A positive imbalance makes Vzz more positive, but uneven p orbitals, which aren't counted, often outweigh it.", "The gradient at Au is less sure than the known error says. Those of linear gold(I) were 11 to 38% too small, and those of square-planar gold(III) up to 1.9 mm/s off, most of all where the measured one is near zero."]}, "run_times": {"this_property": ["r²SCAN single point with electric field gradients (6 atoms, 15×15×15 k-mesh): 50 s on 4 vCPUs (Intel Xeon).", "r²SCAN single point with electric field gradients on a coarser k-mesh as a check (6 atoms, 12×12×12 k-mesh): 18 s on 4 vCPUs (Intel Xeon).", "r²SCAN single point (6 atoms, 9×9×9 k-mesh): 18 s on 4 vCPUs (Intel Xeon).", "Together these used 5.7 vCPU-minutes."]}}